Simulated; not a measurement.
{"material": "amorphous Al₀.₈Si₀.₂O₀.₃₆N₀.₈₃ on GaN", "family": "amorphous insulators on GaN and silicon carbide", "design": {"channel": "GaN", "host": "Al", "guest": "Si", "share": 0.2, "nitrogen": 0.7}, "what": "one periodic stack of amorphous Al₀.₈Si₀.₂O₀.₃₆N₀.₈₃ and GaN(0001), with two interfaces", "formula": "Al53Ga120H18N179O26Si13", "method": "Quenched from the melt with the learned potential PET-MAD, and partly relaxed in r²SCAN with the channel's inner planes held. The barriers use this stack's line-up, HSE06 edges for the channel, and dielectric-dependent PBE0 edges for the vibrating glass. The channel is two mirrored halves, whose backs are capped with hydrogen and face each other across a gap.", "check_against_measurements": {"summary": "Barriers for holes were compared with 18 photoemission values from three groups, mostly of simple oxides on GaN. A change of insulator within one group's values was 0.63 eV off, against 1.03 eV for predicting no change, but among the metal oxides alone it was hardly better than predicting no change. Barriers for electrons failed the same check (1.6 eV off, no better than no change), and oxynitrides, the interface's own dipole and the other properties are unchecked.", "properties": {"barrier for holes": {"bar": "missed, with an error in a change of 0.63 eV, where 0.5 was allowed and predicting no change gives 1.03", "least_change_taken_as_resolved": "0.65 eV"}}, "failed": {"barrier for electrons": "an error in a change of 1.63 eV, against a bar of 0.50 and 1.60 for predicting no change"}}, "known_limit": "Against 12 measured cases on GaN and SiC, ten of this method's conduction edges were within about 0.8 eV, as often high as low. MgO's was about 3 eV too low, and that of an oxide of Al and Ti 1.5 eV too high. So a change in the barrier for electrons between insulators was no better than predicting none.", "caveats": ["By our own rule, a cell is partly crystallised if its cations' strongest Bragg peak is over half a perfect crystal's. Glassy ones have 0.15 to 0.4 of it, and some lie between.", "The hybrid's gaps of these glasses can miss those of real films by about 2 eV either way. Silica's is 9.9 eV against a measured 8.9 (Afanas'ev and Stesmans, 2000), and MgO's barriers on GaN are 2.3 eV for holes and 0.1 for electrons, against a measured 1.2 and 2.8 (Supardan and colleagues, 2019)."], "quench_ps": 13.8, "partly_crystallised": false, "strongest_bragg_peak_of_the_cations": 0.212, "barriers_ev": {"electrons": 1.873, "holes": -0.466}, "r2scan_gap_at_one_k_point_ev": 0.669, "largest_force_left_ev_angstrom": 0.135, "structure_from_learned_potential": {"lattice_angstrom": [[9.567, 5.524, 0.0], [-9.567, 5.524, 0.0], [0.0, 0.0, 47.894]], "sites_fractional": [["Ga", 0.0078, 0.5108, 0.5876], ["Ga", 0.1726, 0.8442, 0.5857], ["Ga", 0.0012, 0.0046, 0.584], ["Ga", 0.1672, 0.3416, 0.5854], ["Ga", 0.3395, 0.6758, 0.5871], ["Ga", 0.3366, 0.1785, 0.5856], ["Ga", 0.5107, 0.5139, 0.5842], ["Ga", 0.676, 0.8451, 0.5866], ["Ga", 0.5058, 0.0103, 0.5862], ["Ga", 0.6685, 0.3409, 0.5873], ["Ga", 0.839, 0.6742, 0.5854], ["Ga", 0.8385, 0.1788, 0.5885], ["N", 0.1732, 0.6757, 0.5729], ["N", 0.3395, 0.0107, 0.5724], ["N", 0.1677, 0.1733, 0.5722], ["N", 0.3386, 0.5088, 0.5725], ["N", 0.5059, 0.8419, 0.5733], ["N", 0.5056, 0.343, 0.5722], ["N", 0.6761, 0.6799, 0.5715], ["N", 0.8376, 0.013, 0.5729], ["N", 0.6724, 0.1763, 0.5733], ["N", 0.8374, 0.5055, 0.5733], ["N", 0.0046, 0.8394, 0.5717], ["N", 0.0006, 0.3419, 0.5727], ["Ga", 0.1674, 0.6673, 0.532], ["Ga", 0.3343, 0.0012, 0.5317], ["Ga", 0.1671, 0.1676, 0.5314], ["Ga", 0.3339, 0.5013, 0.5317], ["Ga", 0.5006, 0.8341, 0.5321], ["Ga", 0.5011, 0.3342, 0.5315], ["Ga", 0.6682, 0.6687, 0.5312], ["Ga", 0.8333, 0.0019, 0.5318], ["Ga", 0.6679, 0.1681, 0.5322], ["Ga", 0.8339, 0.5002, 0.5322], ["Ga", 0.0005, 0.8336, 0.5312], ["Ga", 0.9993, 0.334, 0.532], ["N", 0.0, 0.5, 0.5182], ["N", 0.1667, 0.8333, 0.5182], ["N", 0.0, 0.0, 0.5182], ["N", 0.1667, 0.3333, 0.5182], ["N", 0.3333, 0.6667, 0.5182], ["N", 0.3333, 0.1667, 0.5182], ["N", 0.5, 0.5, 0.5182], ["N", 0.6667, 0.8333, 0.5182], ["N", 0.5, 0.0, 0.5182], ["N", 0.6667, 0.3333, 0.5182], ["N", 0.8333, 0.6667, 0.5182], ["N", 0.8333, 0.1667, 0.5182], ["Ga", 0.0, 0.5, 0.4774], ["Ga", 0.1667, 0.8333, 0.4774], ["Ga", 0.0, 0.0, 0.4774], ["Ga", 0.1667, 0.3333, 0.4774], ["Ga", 0.3333, 0.6667, 0.4774], ["Ga", 0.3333, 0.1667, 0.4774], ["Ga", 0.5, 0.5, 0.4774], ["Ga", 0.6667, 0.8333, 0.4774], ["Ga", 0.5, 0.0, 0.4774], ["Ga", 0.6667, 0.3333, 0.4774], ["Ga", 0.8333, 0.6667, 0.4774], ["Ga", 0.8333, 0.1667, 0.4774], ["N", 0.1667, 0.6667, 0.464], ["N", 0.3333, 1.0, 0.464], ["N", 0.1667, 0.1667, 0.464], ["N", 0.3333, 0.5, 0.464], ["N", 0.5, 0.8333, 0.464], ["N", 0.5, 0.3333, 0.464], ["N", 0.6667, 0.6667, 0.464], ["N", 0.8333, 1.0, 0.464], ["N", 0.6667, 0.1667, 0.464], ["N", 0.8333, 0.5, 0.464], ["N", 0.0, 0.8333, 0.464], ["N", 1.0, 0.3333, 0.464], ["Ga", 0.1667, 0.6667, 0.4231], ["Ga", 0.3333, 1.0, 0.4231], ["Ga", 0.1667, 0.1667, 0.4231], ["Ga", 0.3333, 0.5, 0.4231], ["Ga", 0.5, 0.8333, 0.4231], ["Ga", 0.5, 0.3333, 0.4231], ["Ga", 0.6667, 0.6667, 0.4231], ["Ga", 0.8333, 1.0, 0.4231], ["Ga", 0.6667, 0.1667, 0.4231], ["Ga", 0.8333, 0.5, 0.4231], ["Ga", 0.0, 0.8333, 0.4231], ["Ga", 1.0, 0.3333, 0.4231], ["N", 0.0, 0.5, 0.4098], ["N", 0.1667, 0.8333, 0.4098], ["N", 0.0, 0.0, 0.4098], ["N", 0.1667, 0.3333, 0.4098], ["N", 0.3333, 0.6667, 0.4098], ["N", 0.3333, 0.1667, 0.4098], ["N", 0.5, 0.5, 0.4098], ["N", 0.6667, 0.8333, 0.4098], ["N", 0.5, 0.0, 0.4098], ["N", 0.6667, 0.3333, 0.4098], ["N", 0.8333, 0.6667, 0.4098], ["N", 0.8333, 0.1667, 0.4098], ["Ga", 0.0, 0.5, 0.3689], ["Ga", 0.1667, 0.8333, 0.3689], ["Ga", 0.0, 0.0, 0.3689], ["Ga", 0.1667, 0.3333, 0.3689], ["Ga", 0.3333, 0.6667, 0.3689], ["Ga", 0.3333, 0.1667, 0.3689], ["Ga", 0.5, 0.5, 0.3689], ["Ga", 0.6667, 0.8333, 0.3689], ["Ga", 0.5, 0.0, 0.3689], ["Ga", 0.6667, 0.3333, 0.3689], ["Ga", 0.8333, 0.6667, 0.3689], ["Ga", 0.8333, 0.1667, 0.3689], ["N", 0.1667, 0.6667, 0.3556], ["N", 0.3333, 1.0, 0.3556], ["N", 0.1667, 0.1667, 0.3556], ["N", 0.3333, 0.5, 0.3556], ["N", 0.5, 0.8333, 0.3556], ["N", 0.5, 0.3333, 0.3556], ["N", 0.6667, 0.6667, 0.3556], ["N", 0.8333, 1.0, 0.3556], ["N", 0.6667, 0.1667, 0.3556], ["N", 0.8333, 0.5, 0.3556], ["N", 0.0, 0.8333, 0.3556], ["N", 1.0, 0.3333, 0.3556], ["H", 0.3333, 1.0, 0.3343], ["H", 0.1667, 0.1667, 0.3343], ["H", 0.3333, 0.5, 0.3343], ["H", 0.5, 0.8333, 0.3343], ["H", 0.6667, 0.6667, 0.3343], ["H", 0.6667, 0.1667, 0.3343], ["H", 0.8333, 0.5, 0.3343], ["H", 0.0, 0.8333, 0.3343], ["H", 1.0, 0.3333, 0.3343], ["Ga", 0.0101, 0.4986, 0.9997], ["Ga", 0.1688, 0.831, 0.0013], ["Ga", 0.0046, 0.9938, 0.9944], ["Ga", 0.1606, 0.3233, 0.9983], ["Ga", 0.3331, 0.6667, 0.0033], ["Ga", 0.3344, 0.1631, 0.0008], ["Ga", 0.4926, 0.4932, 0.002], ["Ga", 0.6681, 0.8347, 0.0029], ["Ga", 0.5015, 0.9991, 0.0015], ["Ga", 0.6764, 0.3336, 0.0005], ["Ga", 0.8319, 0.6562, 0.9987], ["Ga", 0.8355, 0.1652, 0.9988], ["N", 0.1698, 0.6691, 0.015], ["N", 0.3344, 0.9971, 0.0142], ["N", 0.1647, 0.1596, 0.0124], ["N", 0.3255, 0.494, 0.0139], ["N", 0.501, 0.8334, 0.0149], ["N", 0.5052, 0.3314, 0.0131], ["N", 0.6651, 0.6634, 0.0133], ["N", 0.8402, 0.9995, 0.0122], ["N", 0.6688, 0.164, 0.0134], ["N", 0.8409, 0.4979, 0.0136], ["N", 0.9981, 0.8281, 0.0113], ["N", 0.9991, 0.3267, 0.0137], ["Ga", 0.1663, 0.6668, 0.0551], ["Ga", 0.3333, 0.9996, 0.0548], ["Ga", 0.1653, 0.1654, 0.0534], ["Ga", 0.3313, 0.4983, 0.0546], ["Ga", 0.5002, 0.8337, 0.0554], ["Ga", 0.5009, 0.3327, 0.0543], ["Ga", 0.667, 0.6661, 0.0544], ["Ga", 0.8362, 0.0014, 0.0536], ["Ga", 0.6678, 0.1667, 0.0544], ["Ga", 0.8348, 0.5002, 0.0542], ["Ga", 0.9993, 0.8335, 0.0532], ["Ga", 0.0001, 0.3326, 0.054], ["N", 0.0, 0.5, 0.0676], ["N", 0.1667, 0.8333, 0.0676], ["N", 0.0, 0.0, 0.0676], ["N", 0.1667, 0.3333, 0.0676], ["N", 0.3333, 0.6667, 0.0676], ["N", 0.3333, 0.1667, 0.0676], ["N", 0.5, 0.5, 0.0676], ["N", 0.6667, 0.8333, 0.0676], ["N", 0.5, 0.0, 0.0676], ["N", 0.6667, 0.3333, 0.0676], ["N", 0.8333, 0.6667, 0.0676], ["N", 0.8333, 0.1667, 0.0676], ["Ga", 0.0, 0.5, 0.1085], ["Ga", 0.1667, 0.8333, 0.1085], ["Ga", 0.0, 0.0, 0.1085], ["Ga", 0.1667, 0.3333, 0.1085], ["Ga", 0.3333, 0.6667, 0.1085], ["Ga", 0.3333, 0.1667, 0.1085], ["Ga", 0.5, 0.5, 0.1085], ["Ga", 0.6667, 0.8333, 0.1085], ["Ga", 0.5, 0.0, 0.1085], ["Ga", 0.6667, 0.3333, 0.1085], ["Ga", 0.8333, 0.6667, 0.1085], ["Ga", 0.8333, 0.1667, 0.1085], ["N", 0.1667, 0.6667, 0.1218], ["N", 0.3333, 1.0, 0.1218], ["N", 0.1667, 0.1667, 0.1218], ["N", 0.3333, 0.5, 0.1218], ["N", 0.5, 0.8333, 0.1218], ["N", 0.5, 0.3333, 0.1218], ["N", 0.6667, 0.6667, 0.1218], ["N", 0.8333, 1.0, 0.1218], ["N", 0.6667, 0.1667, 0.1218], ["N", 0.8333, 0.5, 0.1218], ["N", 0.0, 0.8333, 0.1218], ["N", 1.0, 0.3333, 0.1218], ["Ga", 0.1667, 0.6667, 0.1627], ["Ga", 0.3333, 1.0, 0.1627], ["Ga", 0.1667, 0.1667, 0.1627], ["Ga", 0.3333, 0.5, 0.1627], ["Ga", 0.5, 0.8333, 0.1627], ["Ga", 0.5, 0.3333, 0.1627], ["Ga", 0.6667, 0.6667, 0.1627], ["Ga", 0.8333, 1.0, 0.1627], ["Ga", 0.6667, 0.1667, 0.1627], ["Ga", 0.8333, 0.5, 0.1627], ["Ga", 0.0, 0.8333, 0.1627], ["Ga", 1.0, 0.3333, 0.1627], ["N", 0.0, 0.5, 0.176], ["N", 0.1667, 0.8333, 0.176], ["N", 0.0, 0.0, 0.176], ["N", 0.1667, 0.3333, 0.176], ["N", 0.3333, 0.6667, 0.176], ["N", 0.3333, 0.1667, 0.176], ["N", 0.5, 0.5, 0.176], ["N", 0.6667, 0.8333, 0.176], ["N", 0.5, 0.0, 0.176], ["N", 0.6667, 0.3333, 0.176], ["N", 0.8333, 0.6667, 0.176], ["N", 0.8333, 0.1667, 0.176], ["Ga", 0.0, 0.5, 0.2169], ["Ga", 0.1667, 0.8333, 0.2169], ["Ga", 0.0, 0.0, 0.2169], ["Ga", 0.1667, 0.3333, 0.2169], ["Ga", 0.3333, 0.6667, 0.2169], ["Ga", 0.3333, 0.1667, 0.2169], ["Ga", 0.5, 0.5, 0.2169], ["Ga", 0.6667, 0.8333, 0.2169], ["Ga", 0.5, 0.0, 0.2169], ["Ga", 0.6667, 0.3333, 0.2169], ["Ga", 0.8333, 0.6667, 0.2169], ["Ga", 0.8333, 0.1667, 0.2169], ["N", 0.1667, 0.6667, 0.2303], ["N", 0.3333, 1.0, 0.2303], ["N", 0.1667, 0.1667, 0.2303], ["N", 0.3333, 0.5, 0.2303], ["N", 0.5, 0.8333, 0.2303], ["N", 0.5, 0.3333, 0.2303], ["N", 0.6667, 0.6667, 0.2303], ["N", 0.8333, 1.0, 0.2303], ["N", 0.6667, 0.1667, 0.2303], ["N", 0.8333, 0.5, 0.2303], ["N", 0.0, 0.8333, 0.2303], ["N", 1.0, 0.3333, 0.2303], ["H", 0.3333, 1.0, 0.2516], ["H", 0.1667, 0.1667, 0.2516], ["H", 0.3333, 0.5, 0.2516], ["H", 0.5, 0.8333, 0.2516], ["H", 0.6667, 0.6667, 0.2516], ["H", 0.6667, 0.1667, 0.2516], ["H", 0.8333, 0.5, 0.2516], ["H", 0.0, 0.8333, 0.2516], ["H", 1.0, 0.3333, 0.2516], ["Al", 0.1696, 0.1779, 0.9372], ["Al", 0.4612, 0.053, 0.8882], ["N", 0.0945, 0.4338, 0.6821], ["N", 0.3785, 0.4272, 0.8178], ["N", 0.0659, 0.5124, 0.9629], ["N", 0.3474, 0.8986, 0.8672], ["N", 0.3185, 0.0442, 0.6759], ["Al", 0.7475, 0.0916, 0.841], ["Al", 0.2023, 0.2241, 0.644], ["Si", 0.6844, 0.6856, 0.6376], ["N", 0.2035, 0.3671, 0.8686], ["O", 0.4827, 0.8196, 0.8143], ["Al", 0.6464, 0.4516, 0.7405], ["N", 0.1634, 0.3232, 0.9576], ["N", 0.5377, 0.8561, 0.6779], ["Al", 0.3222, 0.9117, 0.7445], ["Al", 0.964, 0.0855, 0.8228], ["N", 0.8622, 0.5125, 0.6786], ["O", 0.7919, 0.9447, 0.9108], ["Al", 0.7654, 0.3561, 0.8005], ["Al", 0.4659, 0.6419, 0.7354], ["Al", 0.3355, 0.7084, 0.7928], ["N", 0.9874, 0.3572, 0.9067], ["O", 0.9423, 0.4272, 0.8074], ["O", 0.6404, 0.0841, 0.9067], ["Al", 0.4713, 0.1356, 0.6999], ["Al", 0.1988, 0.8538, 0.8919], ["O", 0.1471, 0.9459, 0.7828], ["N", 0.6964, 0.6843, 0.6724], ["O", 0.7807, 0.0013, 0.8134], ["N", 0.5828, 0.311, 0.7155], ["Al", 0.6515, 0.8317, 0.8229], ["Al", 0.2451, 0.2685, 0.7988], ["Al", 0.9132, 0.6089, 0.7506], ["N", 0.5291, 0.2314, 0.873], ["N", 0.0159, 0.5252, 0.6287], ["N", 0.1977, 0.9415, 0.726], ["O", 0.9945, 0.5283, 0.863], ["Al", 0.1874, 0.701, 0.6403], ["N", 0.0058, 0.8527, 0.679], ["Al", 0.0495, 0.5756, 0.6907], ["N", 0.641, 0.1703, 0.6757], ["Al", 0.4865, 0.5564, 0.7916], ["N", 0.6848, 0.8444, 0.6277], ["N", 0.1689, 0.3558, 0.6248], ["Al", 0.6396, 0.653, 0.9564], ["Al", 0.9761, 0.9544, 0.9106], ["N", 0.4986, 0.4739, 0.8759], ["N", 0.6669, 0.3376, 0.6295], ["N", 0.6447, 0.7794, 0.7298], ["O", 0.8235, 0.2467, 0.7157], ["O", 0.0598, 0.137, 0.9059], ["N", 0.5289, 0.5352, 0.6246], ["Al", 0.0474, 0.5816, 0.8286], ["Al", 0.7295, 0.5802, 0.7926], ["N", 0.0802, 0.2523, 0.8079], ["O", 0.0408, 0.1297, 0.6633], ["Al", 0.3797, 0.8151, 0.6967], ["Al", 0.2703, 0.4875, 0.8396], ["O", 0.0452, 0.8634, 0.8963], ["N", 0.774, 0.6095, 0.961], ["N", 0.338, 0.1892, 0.6257], ["Al", 0.0049, 0.8443, 0.6395], ["Si", 0.7646, 0.4801, 0.9391], ["N", 0.6854, 0.2013, 0.8263], ["N", 0.4696, 0.4949, 0.9617], ["N", 0.1035, 0.2361, 0.7148], ["O", 0.4197, 0.6378, 0.7717], ["Si", 0.5046, 0.8334, 0.9491], ["O", 0.3297, 0.5322, 0.9137], ["O", 0.3703, 0.688, 0.9629], ["Al", 0.8288, 0.9959, 0.9482], ["N", 0.2533, 0.7542, 0.7661], ["O", 0.3624, 0.4631, 0.7229], ["Al", 0.4377, 0.8291, 0.8493], ["Al", 0.5197, 0.8503, 0.6398], ["Al", 0.2231, 0.3281, 0.744], ["N", 0.7693, 0.4541, 0.7702], ["Al", 0.8416, 0.5086, 0.64], ["O", 0.033, 0.7255, 0.8195], ["N", 0.0352, 0.5781, 0.729], ["N", 0.3291, 0.0011, 0.9148], ["N", 0.203, 0.5691, 0.8154], ["Al", 0.0063, 0.3366, 0.7183], ["Si", 0.6472, 0.9362, 0.8964], ["O", 0.7175, 0.3277, 0.9609], ["N", 0.1342, 0.4369, 0.7552], ["N", 0.6076, 0.3868, 0.9229], ["O", 0.1971, 0.8408, 0.961], ["Si", 0.1755, 0.9026, 0.6908], ["O", 0.3256, 0.6707, 0.7212], ["Al", 0.3107, 0.5044, 0.9503], ["Al", 0.8104, 0.7907, 0.7432], ["N", 0.3403, 0.1506, 0.9614], ["N", 0.3463, 0.379, 0.6642], ["Si", 0.6654, 0.1783, 0.6406], ["Si", 0.5079, 0.3457, 0.8939], ["N", 0.912, 0.5539, 0.9207], ["N", 0.6574, 0.833, 0.9617], ["O", 0.9603, 0.9627, 0.7343], ["Al", 0.2422, 0.3875, 0.6927], ["Si", 0.0053, 0.5151, 0.8964], ["Al", 0.5487, 0.5025, 0.839], ["O", 0.8075, 0.9959, 0.6862], ["Si", 0.618, 0.2832, 0.8433], ["N", 0.6311, 0.9232, 0.8608], ["Al", 0.6754, 0.1587, 0.9434], ["O", 0.9867, 0.9412, 0.8228], ["N", 0.504, 0.8127, 0.9142], ["O", 0.5751, 0.5145, 0.7674], ["N", 0.1756, 0.856, 0.6259], ["N", 0.2007, 0.7536, 0.6797], ["N", 0.8332, 0.1608, 0.9576], ["N", 0.881, 0.7419, 0.7773], ["N", 0.9988, 0.0027, 0.9529], ["O", 0.977, 0.9771, 0.623], ["N", 0.2525, 0.2108, 0.7646], ["Al", 0.8376, 0.6675, 0.6895], ["Al", 0.8667, 0.0301, 0.6449], ["Al", 0.0041, 0.3403, 0.9447], ["Al", 0.339, 0.0269, 0.6387], ["N", 0.1691, 0.6747, 0.9065], ["Al", 0.0801, 0.4046, 0.7933], ["Al", 0.4843, 0.3594, 0.6415], ["N", 0.7957, 0.6302, 0.7264], ["Si", 0.3358, 0.9977, 0.9486], ["N", 0.515, 0.0212, 0.6273], ["Si", 0.3342, 0.4165, 0.8908], ["Al", 0.6635, 0.8049, 0.6919], ["Al", 0.9913, 0.0556, 0.6997], ["Si", 0.186, 0.6108, 0.7443], ["Al", 0.0847, 0.6577, 0.9411], ["Al", 0.4507, 0.3305, 0.9448], ["N", 0.8338, 0.1852, 0.6318], ["Si", 0.0146, 0.8406, 0.8015], ["Al", 0.7415, 0.3347, 0.6974], ["N", 0.6627, 0.4314, 0.8261], ["O", 0.3706, 0.653, 0.8619], ["N", 0.4749, 0.983, 0.7198], ["Al", 0.0256, 0.3682, 0.6441], ["N", 0.3427, 0.2942, 0.9126], ["N", 0.3474, 0.683, 0.6292], ["N", 0.6362, 0.6634, 0.8164], ["Al", 0.3472, 0.509, 0.6369], ["Al", 0.6556, 0.0408, 0.6984], ["N", 0.4979, 0.99, 0.9599], ["Al", 0.0321, 0.2533, 0.8829], ["O", 0.9139, 0.1435, 0.8563], ["Al", 0.1384, 0.0272, 0.7515], ["Al", 0.3351, 0.6834, 0.8968], ["N", 0.8352, 0.6743, 0.6265]]}, "structure_after_r2scan": {"lattice_angstrom": [[9.567, 5.524, 0.0], [-9.567, 5.524, 0.0], [0.0, 0.0, 47.894]], "sites_fractional": [["Ga", 0.0037, 0.5068, 0.5873], ["Ga", 0.1688, 0.8401, 0.5855], ["Ga", 0.9972, 0.0003, 0.5841], ["Ga", 0.1628, 0.337, 0.5854], ["Ga", 0.3353, 0.6711, 0.5871], ["Ga", 0.3328, 0.1744, 0.5858], ["Ga", 0.5062, 0.5091, 0.5844], ["Ga", 0.6718, 0.8405, 0.5867], ["Ga", 0.5016, 0.0057, 0.5862], ["Ga", 0.6644, 0.3361, 0.5872], ["Ga", 0.8345, 0.6696, 0.5853], ["Ga", 0.8341, 0.1742, 0.5885], ["N", 0.1698, 0.6719, 0.5728], ["N", 0.336, 0.0072, 0.5723], ["N", 0.1639, 0.1692, 0.5722], ["N", 0.3347, 0.5045, 0.5725], ["N", 0.5021, 0.8377, 0.5732], ["N", 0.502, 0.3391, 0.5722], ["N", 0.6717, 0.6756, 0.5715], ["N", 0.8338, 0.0087, 0.5728], ["N", 0.6686, 0.1719, 0.5731], ["N", 0.8334, 0.5014, 0.5731], ["N", 0.0006, 0.8355, 0.5716], ["N", 0.9966, 0.3377, 0.5727], ["Ga", 0.1672, 0.667, 0.532], ["Ga", 0.334, 0.001, 0.5318], ["Ga", 0.1667, 0.1672, 0.5316], ["Ga", 0.3335, 0.501, 0.5318], ["Ga", 0.5002, 0.8337, 0.5322], ["Ga", 0.5008, 0.3339, 0.5317], ["Ga", 0.6678, 0.6683, 0.5313], ["Ga", 0.833, 0.0016, 0.532], ["Ga", 0.6676, 0.1677, 0.5323], ["Ga", 0.8335, 0.4998, 0.5322], ["Ga", 0.0002, 0.8333, 0.5313], ["Ga", 0.9988, 0.3336, 0.5321], ["N", 0.0, 0.5, 0.5182], ["N", 0.1667, 0.8333, 0.5182], ["N", 0.0, 0.0, 0.5182], ["N", 0.1667, 0.3333, 0.5182], ["N", 0.3333, 0.6667, 0.5182], ["N", 0.3333, 0.1667, 0.5182], ["N", 0.5, 0.5, 0.5182], ["N", 0.6667, 0.8333, 0.5182], ["N", 0.5, 0.0, 0.5182], ["N", 0.6667, 0.3333, 0.5182], ["N", 0.8333, 0.6667, 0.5182], ["N", 0.8333, 0.1667, 0.5182], ["Ga", 0.0, 0.5, 0.4774], ["Ga", 0.1667, 0.8333, 0.4774], ["Ga", 0.0, 0.0, 0.4774], ["Ga", 0.1667, 0.3333, 0.4774], ["Ga", 0.3333, 0.6667, 0.4774], ["Ga", 0.3333, 0.1667, 0.4774], ["Ga", 0.5, 0.5, 0.4774], ["Ga", 0.6667, 0.8333, 0.4774], ["Ga", 0.5, 0.0, 0.4774], ["Ga", 0.6667, 0.3333, 0.4774], ["Ga", 0.8333, 0.6667, 0.4774], ["Ga", 0.8333, 0.1667, 0.4774], ["N", 0.1667, 0.6667, 0.464], ["N", 0.3333, 1.0, 0.464], ["N", 0.1667, 0.1667, 0.464], ["N", 0.3333, 0.5, 0.464], ["N", 0.5, 0.8333, 0.464], ["N", 0.5, 0.3333, 0.464], ["N", 0.6667, 0.6667, 0.464], ["N", 0.8333, 1.0, 0.464], ["N", 0.6667, 0.1667, 0.464], ["N", 0.8333, 0.5, 0.464], ["N", 0.0, 0.8333, 0.464], ["N", 1.0, 0.3333, 0.464], ["Ga", 0.1667, 0.6667, 0.4231], ["Ga", 0.3333, 1.0, 0.4231], ["Ga", 0.1667, 0.1667, 0.4231], ["Ga", 0.3333, 0.5, 0.4231], ["Ga", 0.5, 0.8333, 0.4231], ["Ga", 0.5, 0.3333, 0.4231], ["Ga", 0.6667, 0.6667, 0.4231], ["Ga", 0.8333, 1.0, 0.4231], ["Ga", 0.6667, 0.1667, 0.4231], ["Ga", 0.8333, 0.5, 0.4231], ["Ga", 0.0, 0.8333, 0.4231], ["Ga", 1.0, 0.3333, 0.4231], ["N", 0.0, 0.5, 0.4098], ["N", 0.1667, 0.8333, 0.4098], ["N", 0.0, 0.0, 0.4098], ["N", 0.1667, 0.3333, 0.4098], ["N", 0.3333, 0.6667, 0.4098], ["N", 0.3333, 0.1667, 0.4098], ["N", 0.5, 0.5, 0.4098], ["N", 0.6667, 0.8333, 0.4098], ["N", 0.5, 0.0, 0.4098], ["N", 0.6667, 0.3333, 0.4098], ["N", 0.8333, 0.6667, 0.4098], ["N", 0.8333, 0.1667, 0.4098], ["Ga", 0.0, 0.5, 0.3689], ["Ga", 0.1667, 0.8333, 0.3689], ["Ga", 0.0, 0.0, 0.3689], ["Ga", 0.1667, 0.3333, 0.3689], ["Ga", 0.3333, 0.6667, 0.3689], ["Ga", 0.3333, 0.1667, 0.3689], ["Ga", 0.5, 0.5, 0.3689], ["Ga", 0.6667, 0.8333, 0.3689], ["Ga", 0.5, 0.0, 0.3689], ["Ga", 0.6667, 0.3333, 0.3689], ["Ga", 0.8333, 0.6667, 0.3689], ["Ga", 0.8333, 0.1667, 0.3689], ["N", 0.1667, 0.6667, 0.3556], ["N", 0.3333, 1.0, 0.3556], ["N", 0.1667, 0.1667, 0.3556], ["N", 0.3333, 0.5, 0.3556], ["N", 0.5, 0.8333, 0.3556], ["N", 0.5, 0.3333, 0.3556], ["N", 0.6667, 0.6667, 0.3556], ["N", 0.8333, 1.0, 0.3556], ["N", 0.6667, 0.1667, 0.3556], ["N", 0.8333, 0.5, 0.3556], ["N", 0.0, 0.8333, 0.3556], ["N", 1.0, 0.3333, 0.3556], ["H", 0.3333, 1.0, 0.3343], ["H", 0.1667, 0.1667, 0.3343], ["H", 0.3333, 0.5, 0.3343], ["H", 0.5, 0.8333, 0.3343], ["H", 0.6667, 0.6667, 0.3343], ["H", 0.6667, 0.1667, 0.3343], ["H", 0.8333, 0.5, 0.3343], ["H", 0.0, 0.8333, 0.3343], ["H", 1.0, 0.3333, 0.3343], ["Ga", 0.0089, 0.4961, 0.9992], ["Ga", 0.1663, 0.8284, 0.001], ["Ga", 0.0021, 0.9914, 0.994], ["Ga", 0.1579, 0.3203, 0.998], ["Ga", 0.3308, 0.6645, 0.003], ["Ga", 0.3319, 0.1599, 0.0004], ["Ga", 0.4906, 0.4913, 0.0015], ["Ga", 0.6656, 0.8315, 0.0026], ["Ga", 0.4991, 0.9964, 0.0012], ["Ga", 0.6748, 0.3315, 0.0003], ["Ga", 0.8284, 0.6534, 0.9983], ["Ga", 0.8327, 0.1625, 0.9986], ["N", 0.1682, 0.667, 0.0149], ["N", 0.3324, 0.9945, 0.0142], ["N", 0.1628, 0.157, 0.0123], ["N", 0.324, 0.4924, 0.0137], ["N", 0.4992, 0.8311, 0.0148], ["N", 0.5033, 0.3294, 0.0128], ["N", 0.6629, 0.6611, 0.0134], ["N", 0.8377, 0.9967, 0.012], ["N", 0.6664, 0.1618, 0.0133], ["N", 0.8392, 0.496, 0.0134], ["N", 0.9959, 0.8258, 0.0111], ["N", 0.9968, 0.3241, 0.0136], ["Ga", 0.1661, 0.6667, 0.0549], ["Ga", 0.3331, 0.9993, 0.0546], ["Ga", 0.165, 0.1651, 0.0533], ["Ga", 0.3311, 0.4981, 0.0545], ["Ga", 0.5, 0.8335, 0.0552], ["Ga", 0.5009, 0.3326, 0.0541], ["Ga", 0.6668, 0.6659, 0.0543], ["Ga", 0.8359, 0.0011, 0.0533], ["Ga", 0.6675, 0.1664, 0.0542], ["Ga", 0.8347, 0.5001, 0.0539], ["Ga", 0.9989, 0.8333, 0.053], ["Ga", 0.9998, 0.3322, 0.0538], ["N", 0.0, 0.5, 0.0676], ["N", 0.1667, 0.8333, 0.0676], ["N", 0.0, 0.0, 0.0676], ["N", 0.1667, 0.3333, 0.0676], ["N", 0.3333, 0.6667, 0.0676], ["N", 0.3333, 0.1667, 0.0676], ["N", 0.5, 0.5, 0.0676], ["N", 0.6667, 0.8333, 0.0676], ["N", 0.5, 0.0, 0.0676], ["N", 0.6667, 0.3333, 0.0676], ["N", 0.8333, 0.6667, 0.0676], ["N", 0.8333, 0.1667, 0.0676], ["Ga", 0.0, 0.5, 0.1085], ["Ga", 0.1667, 0.8333, 0.1085], ["Ga", 0.0, 0.0, 0.1085], ["Ga", 0.1667, 0.3333, 0.1085], ["Ga", 0.3333, 0.6667, 0.1085], ["Ga", 0.3333, 0.1667, 0.1085], ["Ga", 0.5, 0.5, 0.1085], ["Ga", 0.6667, 0.8333, 0.1085], ["Ga", 0.5, 0.0, 0.1085], ["Ga", 0.6667, 0.3333, 0.1085], ["Ga", 0.8333, 0.6667, 0.1085], ["Ga", 0.8333, 0.1667, 0.1085], ["N", 0.1667, 0.6667, 0.1218], ["N", 0.3333, 1.0, 0.1218], ["N", 0.1667, 0.1667, 0.1218], ["N", 0.3333, 0.5, 0.1218], ["N", 0.5, 0.8333, 0.1218], ["N", 0.5, 0.3333, 0.1218], ["N", 0.6667, 0.6667, 0.1218], ["N", 0.8333, 1.0, 0.1218], ["N", 0.6667, 0.1667, 0.1218], ["N", 0.8333, 0.5, 0.1218], ["N", 0.0, 0.8333, 0.1218], ["N", 1.0, 0.3333, 0.1218], ["Ga", 0.1667, 0.6667, 0.1627], ["Ga", 0.3333, 1.0, 0.1627], ["Ga", 0.1667, 0.1667, 0.1627], ["Ga", 0.3333, 0.5, 0.1627], ["Ga", 0.5, 0.8333, 0.1627], ["Ga", 0.5, 0.3333, 0.1627], ["Ga", 0.6667, 0.6667, 0.1627], ["Ga", 0.8333, 1.0, 0.1627], ["Ga", 0.6667, 0.1667, 0.1627], ["Ga", 0.8333, 0.5, 0.1627], ["Ga", 0.0, 0.8333, 0.1627], ["Ga", 1.0, 0.3333, 0.1627], ["N", 0.0, 0.5, 0.176], ["N", 0.1667, 0.8333, 0.176], ["N", 0.0, 0.0, 0.176], ["N", 0.1667, 0.3333, 0.176], ["N", 0.3333, 0.6667, 0.176], ["N", 0.3333, 0.1667, 0.176], ["N", 0.5, 0.5, 0.176], ["N", 0.6667, 0.8333, 0.176], ["N", 0.5, 0.0, 0.176], ["N", 0.6667, 0.3333, 0.176], ["N", 0.8333, 0.6667, 0.176], ["N", 0.8333, 0.1667, 0.176], ["Ga", 0.0, 0.5, 0.2169], ["Ga", 0.1667, 0.8333, 0.2169], ["Ga", 0.0, 0.0, 0.2169], ["Ga", 0.1667, 0.3333, 0.2169], ["Ga", 0.3333, 0.6667, 0.2169], ["Ga", 0.3333, 0.1667, 0.2169], ["Ga", 0.5, 0.5, 0.2169], ["Ga", 0.6667, 0.8333, 0.2169], ["Ga", 0.5, 0.0, 0.2169], ["Ga", 0.6667, 0.3333, 0.2169], ["Ga", 0.8333, 0.6667, 0.2169], ["Ga", 0.8333, 0.1667, 0.2169], ["N", 0.1667, 0.6667, 0.2303], ["N", 0.3333, 1.0, 0.2303], ["N", 0.1667, 0.1667, 0.2303], ["N", 0.3333, 0.5, 0.2303], ["N", 0.5, 0.8333, 0.2303], ["N", 0.5, 0.3333, 0.2303], ["N", 0.6667, 0.6667, 0.2303], ["N", 0.8333, 1.0, 0.2303], ["N", 0.6667, 0.1667, 0.2303], ["N", 0.8333, 0.5, 0.2303], ["N", 0.0, 0.8333, 0.2303], ["N", 1.0, 0.3333, 0.2303], ["H", 0.3333, 1.0, 0.2516], ["H", 0.1667, 0.1667, 0.2516], ["H", 0.3333, 0.5, 0.2516], ["H", 0.5, 0.8333, 0.2516], ["H", 0.6667, 0.6667, 0.2516], ["H", 0.6667, 0.1667, 0.2516], ["H", 0.8333, 0.5, 0.2516], ["H", 0.0, 0.8333, 0.2516], ["H", 1.0, 0.3333, 0.2516], ["Al", 0.164, 0.1715, 0.9368], ["Al", 0.4532, 0.0444, 0.8876], ["N", 0.0865, 0.4263, 0.6816], ["N", 0.3684, 0.4157, 0.8178], ["N", 0.0659, 0.5077, 0.9625], ["N", 0.3372, 0.8944, 0.8659], ["N", 0.3077, 0.0362, 0.6759], ["Al", 0.738, 0.082, 0.841], ["Al", 0.194, 0.2162, 0.6445], ["Si", 0.6769, 0.6782, 0.6378], ["N", 0.1958, 0.3587, 0.8686], ["O", 0.4718, 0.8112, 0.8143], ["Al", 0.6356, 0.4421, 0.7401], ["N", 0.1574, 0.3164, 0.9574], ["N", 0.5283, 0.8467, 0.6781], ["Al", 0.3104, 0.901, 0.7447], ["Al", 0.9534, 0.0738, 0.8227], ["N", 0.8539, 0.5026, 0.6781], ["O", 0.7857, 0.9369, 0.9107], ["Al", 0.7549, 0.3497, 0.8007], ["Al", 0.4562, 0.631, 0.7359], ["Al", 0.3237, 0.6985, 0.7929], ["N", 0.979, 0.3485, 0.9065], ["O", 0.9313, 0.4164, 0.8074], ["O", 0.6333, 0.0759, 0.9068], ["Al", 0.4604, 0.1267, 0.7], ["Al", 0.1911, 0.8459, 0.8914], ["O", 0.1387, 0.935, 0.7823], ["N", 0.6882, 0.676, 0.6723], ["O", 0.7696, 0.9909, 0.8134], ["N", 0.5724, 0.305, 0.7141], ["Al", 0.6392, 0.821, 0.8221], ["Al", 0.2347, 0.2558, 0.7988], ["Al", 0.9024, 0.5975, 0.7505], ["N", 0.5209, 0.2232, 0.8732], ["N", 0.0091, 0.5192, 0.628], ["N", 0.1848, 0.9279, 0.7259], ["O", 0.9832, 0.5184, 0.8631], ["Al", 0.1802, 0.6943, 0.6405], ["N", 0.9966, 0.8383, 0.6783], ["Al", 0.041, 0.5663, 0.6906], ["N", 0.6308, 0.1608, 0.6754], ["Al", 0.4752, 0.5453, 0.7915], ["N", 0.6775, 0.8372, 0.6275], ["N", 0.1614, 0.3483, 0.6246], ["Al", 0.6337, 0.6479, 0.955], ["Al", 0.969, 0.9474, 0.9103], ["N", 0.491, 0.4662, 0.8758], ["N", 0.6612, 0.3301, 0.6289], ["N", 0.6351, 0.7695, 0.7297], ["O", 0.8136, 0.2365, 0.715], ["O", 0.0536, 0.1295, 0.9056], ["N", 0.5209, 0.5281, 0.6246], ["Al", 0.037, 0.5707, 0.8285], ["Al", 0.7194, 0.5726, 0.7918], ["N", 0.0699, 0.2402, 0.8077], ["O", 0.0331, 0.1207, 0.6636], ["Al", 0.3704, 0.8049, 0.6972], ["Al", 0.2622, 0.4785, 0.8396], ["O", 0.0374, 0.8559, 0.8959], ["N", 0.7665, 0.6034, 0.9608], ["N", 0.3316, 0.1835, 0.6257], ["Al", 0.9974, 0.8359, 0.6393], ["Si", 0.7585, 0.4738, 0.939], ["N", 0.6749, 0.1915, 0.8263], ["N", 0.4643, 0.4905, 0.9614], ["N", 0.0926, 0.2307, 0.715], ["O", 0.4086, 0.6281, 0.772], ["Si", 0.4993, 0.8278, 0.9489], ["O", 0.3222, 0.5236, 0.9137], ["O", 0.3659, 0.6828, 0.9628], ["Al", 0.8239, 0.9909, 0.948], ["N", 0.2412, 0.7433, 0.766], ["O", 0.3514, 0.4532, 0.723], ["Al", 0.4272, 0.8209, 0.8493], ["Al", 0.5122, 0.8428, 0.6401], ["Al", 0.2123, 0.3188, 0.7443], ["N", 0.7572, 0.4439, 0.7699], ["Al", 0.8343, 0.5008, 0.6398], ["O", 0.022, 0.7135, 0.8191], ["N", 0.0236, 0.5625, 0.7287], ["N", 0.323, 0.9905, 0.9146], ["N", 0.1923, 0.558, 0.8155], ["Al", 0.9965, 0.3324, 0.7194], ["Si", 0.64, 0.9283, 0.8962], ["O", 0.7116, 0.3219, 0.9608], ["N", 0.1237, 0.4266, 0.7556], ["N", 0.6019, 0.3812, 0.9227], ["O", 0.1923, 0.835, 0.9609], ["Si", 0.1656, 0.8923, 0.6907], ["O", 0.3154, 0.6606, 0.7215], ["Al", 0.3032, 0.498, 0.9502], ["Al", 0.8011, 0.7803, 0.7428], ["N", 0.3347, 0.1442, 0.961], ["N", 0.3375, 0.3717, 0.6642], ["Si", 0.6581, 0.1708, 0.6407], ["Si", 0.501, 0.3388, 0.8938], ["N", 0.9066, 0.5469, 0.9209], ["N", 0.6525, 0.8277, 0.9614], ["O", 0.9503, 0.954, 0.7337], ["Al", 0.2318, 0.3795, 0.6929], ["Si", 0.9976, 0.5067, 0.8963], ["Al", 0.5393, 0.4931, 0.8386], ["O", 0.7974, 0.9872, 0.6858], ["Si", 0.6086, 0.274, 0.8433], ["N", 0.6207, 0.9141, 0.8609], ["Al", 0.6692, 0.1523, 0.9431], ["O", 0.977, 0.9304, 0.8223], ["N", 0.4975, 0.8045, 0.9143], ["O", 0.5646, 0.5079, 0.7666], ["N", 0.1691, 0.8492, 0.6255], ["N", 0.1929, 0.7447, 0.6796], ["N", 0.8281, 0.1556, 0.9575], ["N", 0.8724, 0.7326, 0.7766], ["N", 0.9937, 0.9971, 0.9526], ["O", 0.9696, 0.9696, 0.6229], ["N", 0.2434, 0.2007, 0.7644], ["Al", 0.8291, 0.6572, 0.6894], ["Al", 0.8591, 0.0225, 0.6454], ["Al", 0.998, 0.3338, 0.9443], ["Al", 0.3314, 0.0202, 0.639], ["N", 0.1623, 0.6669, 0.9059], ["Al", 0.0689, 0.3927, 0.7937], ["Al", 0.4761, 0.3527, 0.6424], ["N", 0.7864, 0.6196, 0.726], ["Si", 0.3303, 0.9912, 0.9483], ["N", 0.5079, 0.014, 0.627], ["Si", 0.3267, 0.4084, 0.8906], ["Al", 0.6537, 0.7953, 0.6921], ["Al", 0.9799, 0.0527, 0.7005], ["Si", 0.1754, 0.5995, 0.7446], ["Al", 0.08, 0.651, 0.9407], ["Al", 0.4451, 0.3251, 0.9447], ["N", 0.8264, 0.1779, 0.6314], ["Si", 0.0052, 0.8296, 0.801], ["Al", 0.7317, 0.3257, 0.6972], ["N", 0.6513, 0.42, 0.8259], ["O", 0.3625, 0.6458, 0.862], ["N", 0.4637, 0.9743, 0.7198], ["Al", 0.0185, 0.3622, 0.6441], ["N", 0.3363, 0.2868, 0.9126], ["N", 0.34, 0.6762, 0.6288], ["N", 0.6259, 0.6534, 0.8158], ["Al", 0.3387, 0.5018, 0.6373], ["Al", 0.6443, 0.0315, 0.6987], ["N", 0.4932, 0.9844, 0.9597], ["Al", 0.0243, 0.2455, 0.8825], ["O", 0.9045, 0.1344, 0.8563], ["Al", 0.1273, 0.0162, 0.7512], ["Al", 0.3281, 0.6737, 0.8969], ["N", 0.8274, 0.6666, 0.6259]]}, "definitions": "The barrier for holes is the channel's valence edge less the insulator's, and that for electrons is the insulator's conduction edge less the channel's. By our own rule, the glass's valence edge passes over one filled level for every 20 anions, which in oxides usually puts it 0.2 to 0.7 eV under the highest, and with nitrogen can put it further. Its conduction edge passes over up to as many empty levels that are spread over fewer than ten atoms.", "run_times": ["r²SCAN and HSE06 on the channel's crystal (4 atoms): 11 s on 16 vCPUs (Intel Xeon).", "melt, quench and vibrations of the glass with PET-MAD, 6 runs (131 atoms): 1,709 to 1,812 s each on 4 vCPUs (Intel Xeon).", "r²SCAN relaxation of the glass in the DFT code, 6 runs (131 atoms): 104 to 210 s each on 16 vCPUs (AMD EPYC, Intel Xeon).", "levels of the glass in the DFT code, once with HSE06 and twice with dielectric-dependent PBE0, 6 runs (131 atoms): 132 to 283 s each on 16 vCPUs (AMD EPYC).", "melt and quench of the insulator on the channel with PET-MAD, 10 runs (319 atoms): 849 to 1,634 s each on 16 vCPUs (AMD EPYC, Intel Xeon).", "r²SCAN relaxation of the stack in the DFT code, 10 runs (409 atoms): 295 to 2,031 s each on 16 vCPUs (AMD EPYC, Intel Xeon)."]}